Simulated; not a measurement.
{"formula": "HfN", "space_group": "Fm-3m", "property": "vacancy", "of": {"defect": "N vacancy", "charge": 0}, "method": {"name": "r²SCAN supercell, relaxed in a fixed cell", "program": "dft", "known_error": "In 25 pure metals the vacancy's energy was 0.3 eV from the measured one on average and up to 1.1 eV off; no alloy or metallic compound was checked, and of magnetic compounds only two oxides, whose O vacancies were 0.3 and 0.9 eV too high."}, "notes": ["It is in a supercell of 54 atoms that repeats every 9.6 Å.", "Its cell was run without spin, so no moment was looked for.", "In the compound the chemical potential of N is at most its element's, and wherever it is lower, the vacancy costs less by as much.", "The values leave out spin–orbit coupling.", "The remaining notes are on the crystal's structure and ground state.", "A real form can lie above another if it is made at high pressure or temperature. DFT can also misrank two forms, as r²SCAN puts rutile above anatase, and hcp Co above bcc."], "caution": "The crystal's structure or ground state is in some doubt; see the notes after the results.", "values": {"formation_energy_with_its_atom_put_in_its_element_eV": 3.36, "the_same_with_no_atom_moved_eV": 3.55, "element_as": "N₂ molecules", "change_of_net_moment_muB": null}, "structure": {"cell": {"a": 4.525}, "sites": [["Hf", "4a", 0, 0, 0], ["N", "4b", 0.5, 0.5, 0.5]], "relaxed_in": "r²SCAN", "starting_structure": "a measured one from the Crystallography Open Database"}, "ground_state": {"method": "r²SCAN", "program": "dft", "energy_above_hull_meV_per_atom": 39, "magnetic_order": "none"}, "notes_on_the_results": {"notes": ["Relaxing moves the nearest atoms: 6 Hf by 0.03 Å inwards on average.", "A learned potential (PET-OMat) gave DFT its first guess, and found no other low minimum by pushing the atoms around this vacancy.", "The remaining notes are on the crystal's structure and ground state.", "The crystal lies 39 meV per atom above another structure of this formula, one from OQMD in space group P6_3/mmc."]}, "run_times": {"this_property": ["The learned potential PET-OMat, relaxations of a supercell with a vacancy (53 atoms, 1 defect position): 19 s on 16 vCPUs (Intel Xeon).", "r²SCAN relaxation in a fixed cell, 2 runs (3×3×3 k-mesh): 47 s (54 atoms, 4 steps) and 96 s (53 atoms, 8 steps) on 16 vCPUs (AMD EPYC).", "r²SCAN single point, 3 runs: from 1 s (2 atoms, 9×9×9 k-mesh) to 23 s (53 atoms, 3×3×3 k-mesh) on 4 vCPUs (AMD EPYC), summing to 26 s.", "r²SCAN single point (53 atoms, 6×6×6 k-mesh): 37 s on 16 vCPUs (AMD EPYC).", "Together these used 55 vCPU-minutes.", "Its runs, timed or not, include those on the perfect crystal, but not any shared ones behind its element's energy."]}}